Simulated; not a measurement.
{"formula": "BaSrZnSe3", "space_group": "Pnma", "property": "effective masses", "method": {"name": "r²SCAN+rVV10 without spin–orbit coupling or phonons, as the bare bands' conductivity masses, averaged over each edge's carriers at 300 K", "program": "The DFT code and BoltzTraP2 26.3.1", "known_error": "In our tests against HSE06 with spin–orbit coupling, r²SCAN's mean masses were 8% off for the electrons of 12 semiconductors and 13% off for the holes of nine, which were mostly too light."}, "notes": ["A carrier's mass is the harmonic mean over directions.", "The distance to the next band is the least at one k-point, among the states within 0.1 eV of the edge.", "The remaining notes are on the crystal's structure and ground state.", "The gap in r²SCAN+rVV10 is typically 20 to 30% too narrow, by our tests."], "values": {"electron_mass_mₑ": 0.47, "electron_masses_by_direction_mₑ": {"along b": 0.26, "along a": 0.61, "along c": 1.1}, "electron_density_of_states_mass_mₑ": 0.54, "effective_density_of_conduction_states_at_300_K_per_cm3": 1e+19, "conduction_bottom_at": "Γ", "distance_to_the_next_conduction_band_eV": 0.01, "hole_mass_mₑ": 1.1, "hole_masses_by_direction_mₑ": {"along c": 0.71, "along a": 0.96, "along b": 3.5}, "hole_density_of_states_mass_mₑ": 1.6, "effective_density_of_valence_states_at_300_K_per_cm3": 5e+19, "valence_top_at": "Γ", "distance_to_the_next_valence_band_eV": 0.0}, "structure": {"cell": {"a": 8.94, "b": 4.248, "c": 17.632}, "sites": [["Ba", "4c", 0.2436, 0.25, 0.0415], ["Sr", "4c", 0.077, 0.25, 0.7826], ["Zn", "4c", 0.1355, 0.25, 0.363], ["Se", "4c", 0, 0.25, 0.6025], ["Se", "4c", 0.1852, 0.25, 0.2267], ["Se", "4c", 0.3821, 0.25, 0.4215]], "relaxed_in": "r²SCAN+rVV10", "starting_structure": "a calculated one from the Open Quantum Materials Database"}, "ground_state": {"method": "r²SCAN+rVV10", "program": "dft", "energy_above_hull_meV_per_atom": 16, "magnetic_order": "none"}, "run_times": {"this_property": ["r²SCAN+rVV10 single point with band energies, 6 runs (24 atoms, 16 k-points): from 14 s (bands at 24 k-points) to 83 s (bands at 249 k-points) on 16 vCPUs (AMD EPYC), summing to 5.8 min.", "BoltzTraP2, band interpolation and Boltzmann transport (24 atoms, 11 bands, 583 irreducible k-points): 13 s on 4 vCPUs (AMD EPYC).", "Together these used 93 vCPU-minutes."]}}